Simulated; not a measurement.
{"material": "amorphous As₄₆Si₁₀Se₂₂.₄S₂₁.₆", "family": "chalcogenide glasses", "design": {"Ge": 0, "As": 46, "Sb": 0, "Si": 10, "Ga": 0, "chalcogens": {"Se": 51, "S": 49}}, "nominal_atomic_percent": {"As": 46, "Si": 10, "Se": 22.44, "S": 21.56}, "method": "A learned potential (a NEP fitted to r²SCAN-D3) cooled 16 melts of about 400 atoms from 1400 K at 0.5 K/ps in LAMMPS. The melts were cooled under 0.1 GPa, which was then released. The densities and neighbours are the potential's, at 300 K, over the 16 that stayed amorphous. The mean coordination counts an atom's neighbours, which lie within 1.18 times the sum of the covalent radii. The neighbours are counted in the same way. The rest are means over small cells, which the potential quenched faster. r²SCAN-D3 in the DFT code relaxed the atoms without spin, in a cell whose volume the potential had set, and HSE06 was run on the result. A gap lies between a cell's highest filled and lowest empty levels at Γ. The gap without tail states leaves about four orbitals per hundred atoms out of each band. The formation energy is from the elements' crystals, with no correction. The quench is many orders of magnitude faster than any real melt's, and the glass has no hydrogen or pores, so a deposited film may be denser or lighter. This composition may crystallise or unmix when it is really melted. In tests r²SCAN-D3 lowered the potential's resting cells by 20 to 75 meV/atom, so the potential's structures are approximate.", "check_against_measurements": {"summary": "This method's density was compared with 44 bulk chalcogenide glasses. It was 5% low on average and 12% low at worst, and a change between any two was off by 4.4% (root mean square). Between like glasses of one series it did no better than keeping the volume of an atom constant. The error follows the composition, for a reason that is unchecked. Ge–As–Se glasses with at most 25% Ge and at least 60% Se were 6 to 10% too light and GeS₂ 12%, while selenides with 33 to 40% Ge were within 2%, glasses with Ga within about 3%, and tellurides 0 to 5% too light. The number density is the same quantity over the known mean mass, so it has the same errors. No deposited film was compared, and nor was any gap, formation energy or coordination number.", "properties": {"density": {"bar": "met", "least_change_taken_as_resolved": "13%"}, "number density": {"bar": "met", "least_change_taken_as_resolved": "13%"}}}, "density_g_per_cm3": {"mean": 3.503, "standard_error": 0.009}, "atoms_per_nm3": {"mean": 34.076, "standard_error": 0.091}, "mean_coordination": {"mean": 2.67, "standard_error": 0.001}, "formation_energy_ev_per_atom": {"mean": -0.139, "standard_error": 0.002}, "r2scan_gap_ev": {"mean": 1.009, "standard_error": 0.121}, "r2scan_gap_without_tail_states_ev": {"mean": 1.808, "standard_error": 0.023}, "hse06_gap_ev": {"mean": 1.412, "standard_error": 0.136}, "hse06_gap_without_tail_states_ev": {"mean": 2.291, "standard_error": 0.024}, "each_glass_density_g_per_cm3": [3.469, 3.453, 3.481, 3.488, 3.508, 3.488, 3.523, 3.534, 3.548, 3.471, 3.519, 3.551, 3.478, 3.505, 3.578, 3.451], "neighbours": {"As": {"As": {"number": 1.966, "distance_angstrom": 2.507}, "Si": {"number": 0.007, "distance_angstrom": 2.412}, "S": {"number": 0.351, "distance_angstrom": 2.294}, "Se": {"number": 0.695, "distance_angstrom": 2.428}}, "Si": {"As": {"number": 0.031, "distance_angstrom": 2.412}, "Si": {"number": 0.025, "distance_angstrom": 2.582}, "S": {"number": 2.675, "distance_angstrom": 2.141}, "Se": {"number": 1.295, "distance_angstrom": 2.287}}, "S": {"As": {"number": 0.749, "distance_angstrom": 2.294}, "Si": {"number": 1.241, "distance_angstrom": 2.141}}, "Se": {"As": {"number": 1.424, "distance_angstrom": 2.428}, "Si": {"number": 0.577, "distance_angstrom": 2.287}, "Se": {"number": 0.001, "distance_angstrom": 2.352}}}, "small_cells": {"asked": 6, "relaxed": 6, "with_hse06": 6, "whose_relaxation_ended_early": 0, "with_crystalline_order": 0}, "run_times": ["a learned potential's quench at 0.5 K/ps in LAMMPS, 4 melts to a run, 4 runs (399 to 401 atoms): 4,783 to 6,299 s each on 4 vCPUs (AMD EPYC).", "a learned potential's quench of 6 small cells in LAMMPS (79 atoms): 296 s on 4 vCPUs (AMD EPYC).", "r²SCAN-D3 relaxation, 6 runs (79 to 82 atoms): 104 to 1,209 s each on 16 vCPUs (Intel Xeon).", "r²SCAN-D3 single point, 6 runs (79 to 82 atoms): 9 to 30 s each on 16 vCPUs (AMD EPYC, Intel Xeon).", "HSE06 single point, 6 runs (79 to 82 atoms): 37 to 75 s each on 16 vCPUs (Intel Xeon)."]}